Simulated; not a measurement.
{"formula": "DyCo(CN)6·4H2O", "space_group": "Cmcm", "property": "orbital make-up of the electronic states", "method": {"name": "r²SCAN+rVV10, with Löwdin's projections of the states", "program": "our DFT code", "known_error": "In our tests on 61 crystals, our DFT code and VASP agreed within 0.05 eV on a centre and 1 point on a share nine times in ten, but another choice of orbitals often changes a share by 10 to 60% of itself, and typically moves a centre by 0.1 eV, or by 0.3 for an early metal's d and 0.7 for a metal's p."}, "notes": ["Our DFT code projects the states on free atoms' orbitals, made orthogonal by Löwdin's method, and our own script averages over energy, so counts and shares are approximate.", "A shell's centre is the mean energy of the middle 80% of its filled states, over all its element's atoms, and its marks are the means around their 10% and 90% points. Its count includes its share of the bonds, so a formally empty shell has one too.", "What a shell has below the lowest energy that is counted, as in the 2s bands of N, O and F, is left out, so its count can be short.", "Energies are from the valence-band top, and states are counted down to −12 eV. A shell may have gaps between its marks, so its centre is a mean and needn't be a level. Weight in a distant band can pull a mark far out, and the centre too.", "The shares of the highest filled and the lowest empty state are means over any states that are degenerate with them. Those within 0.3 eV can differ, since a flatter band nearby can outweigh that state.", "The rest of the states lies in shells that aren't named, such as most elements' outer s, or in no orbital, as between the atoms. Most metals' empty p shells aren't projected on, so their neighbours' counts and shares take in part of that weight.", "The d shell of Dy is wide enough to take in part of the neighbours' states, so its weight in the filled states can be too high.", "The remaining notes are on the crystal's structure and ground state.", "Dy is calculated as trivalent, with its 4f electrons held in the core, so their moment and levels are left out. Its PAW file is pslibrary's, regenerated with an added f projector that was set by agreement with VASP.", "The gap in r²SCAN+rVV10 is usually too narrow, but the 4f levels that are left out, above all Pr's and Tb's, can really lie inside a wide gap, and make the real one narrower still.", "r²SCAN puts the magnetic metals Cr, Fe and Co too low in energy beside many of their compounds, so this crystal's energy above the hull may be too high."], "values": {"filled_shells": {"Dy 5d": {"electrons_per_atom": 1.3, "centre_eV": -3.36, "lower_mark_eV": -5.4, "upper_mark_eV": -1.7}, "Co 3d": {"electrons_per_atom": 7.6, "centre_eV": -1.72, "lower_mark_eV": -5.0, "upper_mark_eV": -0.1}, "C 2p": {"electrons_per_atom": 2.5, "centre_eV": -2.84, "lower_mark_eV": -6.0, "upper_mark_eV": -1.1}, "O 2p": {"electrons_per_atom": 5.0, "centre_eV": -3.61, "lower_mark_eV": -7.2, "upper_mark_eV": -1.0}, "N 2p": {"electrons_per_atom": 3.6, "centre_eV": -2.28, "lower_mark_eV": -4.7, "upper_mark_eV": -0.7}, "H 1s": {"electrons_per_atom": 0.4, "centre_eV": -6.72, "lower_mark_eV": -7.2, "upper_mark_eV": -3.9}}, "shares_within_0.3_eV_of_the_valence_band_top_percent": {"Co 3d": 64, "N 2p": 28, "C 2p": 4, "O 2p": 3, "the rest": 1}, "shares_within_0.3_eV_of_the_conduction_band_bottom_percent": {"Co 3d": 44, "C 2p": 13, "N 2p": 3, "Dy 5d": 2, "the rest": 38}, "shares_of_the_highest_filled_state_percent": {"Co 3d": 64, "N 2p": 29, "C 2p": 6, "O 2p": 1}, "shares_of_the_lowest_empty_state_percent": {"Co 3d": 43, "C 2p": 14, "Dy 5d": 2, "N 2p": 2, "H 1s": 1, "the rest": 38}}, "structure": {"cell": {"a": 7.26, "b": 12.423, "c": 13.37}, "sites": [["Dy", "4c", 0, 0.3237, 0.25], ["Co", "4a", 0, 0, 0], ["C", "8f", 0, 0.1366, 0.0564], ["C", "16h", 0.1827, 0.0443, 0.5887], ["O", "8f", 0, 0.345, 0.6014], ["O", "8g", 0.2456, 0.7114, 0.25], ["N", "8f", 0, 0.222, 0.0917], ["N", "16h", 0.2009, 0.4263, 0.1414], ["H", "8f", 0, 0.3143, 0.5344], ["H", "8f", 0, 0.4224, 0.5934], ["H", "16h", 0.1716, 0.306, 0.691]], "relaxed_in": "r²SCAN+rVV10", "starting_structure": "a measured one from the Crystallography Open Database"}, "ground_state": {"method": "r²SCAN+rVV10", "program": "our DFT code", "energy_above_hull_meV_per_atom": 204, "magnetic_order_without_4f_moments": "none"}, "run_times": {"this_property": ["Our DFT code, r²SCAN+rVV10 single point with density of states (52 atoms, 48 k-points, 405-point k-mesh for the density of states): 75 s on 16 vCPUs (AMD EPYC)."]}}